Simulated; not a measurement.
{"formula": "LaY2Rh9", "space_group": "R-3m", "property": "Bader charges", "method": {"name": "r²SCAN, with Bader's analysis of the density", "program": "our DFT code", "known_error": "In our tests on over 100 crystals, our DFT code's and VASP's mean charges of an element differed by 0.01 e in the median, and by about 0.3 e at most, in perchlorates, where our DFT code's match a calculation with all the electrons."}, "notes": ["Sites are numbered by element in the order of the structure's list, and are given only where an element's atoms differ by 0.05 e or more.", "A Bader charge is not an oxidation state: in a salt it's usually smaller, and in an alloy it also counts how the atoms share the space.", "Our own script averages the atoms' charges, and gives any maximum of the density on a bond between two like atoms of a non-metal or metalloid to those atoms.", "Electrons between the atoms, as in an electride, count as an atom's unless the density has a maximum there."], "structure": {"cell": {"a": 5.267, "c": 26.082}, "sites": [["La", "3a", 0, 0, 0], ["Y", "6c", 0, 0, 0.1393], ["Rh", "3b", 0, 0, 0.5], ["Rh", "6c", 0, 0, 0.3328], ["Rh", "18h", 0.1666, 0.8334, 0.2501]], "relaxed_in": "r²SCAN", "starting_structure": "a calculated one from the Alexandria database"}, "values": {"mean_charges_e": {"La": 1.56, "Y": 1.71, "Rh": -0.55}, "charges_of_unlike_sites_e": {"Rh1": -0.77, "Rh2": -0.32, "Rh3": -0.59}, "mean_basin_volumes_Å3": {"La": 19.6, "Y": 14.6, "Rh": 17.8}}, "ground_state": {"method": "r²SCAN", "program": "our DFT code", "energy_above_hull_meV_per_atom": 0, "magnetic_order": "none"}, "run_times": {"this_property": ["Our DFT code, r²SCAN single point with Bader charges (12 atoms, 500 k-points): 39 s on 4 vCPUs (AMD EPYC)."]}}